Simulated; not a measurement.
{"formula": "BaGeF4", "space_group": "P4/nmm", "property": "spin–orbit splittings at the band edges", "method": {"name": "r²SCAN with spin–orbit coupling", "program": "dft", "known_error": "In our tests on 11 semiconductors with no atom heavier than tellurium, r²SCAN's split-off energies were typically 5% under the measured ones (in Carrier and Wei, arXiv:cond-mat/0403409), while its gaps are usually too narrow, and its spin splittings have had only one test against measurement (Sakano et al., arXiv:1205.3005)."}, "notes": ["The bands, and so the gap, were made self-consistent with spin–orbit coupling, with no atom moved.", "The crystal has an inversion, which with time reversal keeps every level twofold, so no band's spins are split.", "The remaining notes are on the crystal's structure and ground state.", "The gap of a halide in r²SCAN+rVV10 is typically 25 to 35% too narrow, by our tests."], "values": {"r²SCAN_gap_without_the_coupling_eV": 4.44, "r²SCAN_gap_with_the_coupling_eV": 4.44, "valence_top_at": "M", "conduction_bottom_at": "M", "valence_spin_splitting_meV": 0, "valence_spin_splitting_coefficient_α_eV_Å": 0, "conduction_spin_splitting_meV": 0, "conduction_spin_splitting_coefficient_α_eV_Å": 0}, "structure": {"origin_choice": 2, "cell": {"a": 4.237, "c": 10.295}, "sites": [["Ba", "2c", 0.25, 0.25, 0.1487], ["Ge", "2c", 0.25, 0.25, 0.6168], ["F", "2a", 0.75, 0.25, 0], ["F", "2c", 0.25, 0.25, 0.7985], ["F", "4f", 0.75, 0.25, 0.3363]], "relaxed_in": "r²SCAN+rVV10", "starting_structure": "a calculated one from the Open Quantum Materials Database"}, "ground_state": {"method": "r²SCAN+rVV10", "program": "dft", "energy_above_hull_meV_per_atom": 81, "magnetic_order": "none"}, "notes_on_the_results": {"notes": ["Without the coupling, neither edge is a threefold level that lies clear of the other bands, so no split-off energy is given."]}, "run_times": {"this_property": ["r²SCAN single point, 2 runs (12 atoms): 8 s (64 k-points) and 13 s (196 k-points) on 4 vCPUs (AMD EPYC).", "r²SCAN single point with band energies, 6 runs (12 atoms, 64 k-points): from 8 s (bands at 10 k-points) to 15 s (bands at 59 k-points) on 4 vCPUs (AMD EPYC), summing to 63 s.", "r²SCAN+SOC single point with band energies (12 atoms, 64 k-points, with a search for the band edges over many further k-points): 22 s on 16 vCPUs (AMD EPYC).", "Together these used 11 vCPU-minutes."]}}